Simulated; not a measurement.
{"formula": "VCr2Ir3", "space_group": "Cmmm", "property": "magnetic moments under pressure", "method": {"name": "r²SCAN, from cells of slightly less and more volume with the shape and atoms relaxed, at 0 K", "program": "dft", "known_error": "In our tests of r²SCAN on three strongly magnetic metals, the net moment's fall with pressure was within 12% of the measured one in two of them, but three times too small in YFe₂, and in 29 crystals whose d ln m/d ln V was 1 or more, another meta-GGA found no magnetic order in half, and typically differed by a factor of two in the rest."}, "notes": ["r²SCAN can give V, Cr or Mn moments that are too large, or that the real metal lacks, and may then make it far too soft. In one test, on ten metals in which a third or more of the atoms were of those elements and had at least 1 μB, three bulk moduli were 24 to 43% below the measured ones, and the rest within 18%.", "The values leave out spin–orbit coupling.", "The remaining notes are on the crystal's structure and ground state.", "r²SCAN puts the magnetic metals Cr, Fe and Co too low in energy beside many of their compounds, so one that has been made can seem unstable, most of all where that element is among its competing phases.", "r²SCAN can give a metal moments that are too large, or that the real one lacks, and can choose the wrong order.", "r²SCAN's large moments on Cr made several metals' volumes over 5% too large in our tests."], "structure": {"cell": {"a": 3.857, "b": 11.683, "c": 3.619}, "sites": [["V", "2a", 0, 0, 0], ["Cr", "4i", 0, 0.3316, 0], ["Ir", "2c", 0.5, 0, 0.5], ["Ir", "4j", 0, 0.1656, 0.5]], "relaxed_in": "r²SCAN", "starting_structure": "a calculated one from the Alexandria database"}, "values": {"log_moment_slope_with_log_volume": 1.5, "hydrostatic_bulk_modulus_GPa": 258}, "ground_state": {"method": "r²SCAN", "program": "dft", "energy_above_hull_meV_per_atom": 1, "magnetic_order": "antiferromagnetic"}, "notes_on_the_results": {"notes": ["With 2% less and more volume (steps of 0.02 in ln V), and the shape and atoms relaxed, in the same magnetic order, the pressure changes by +5.41 and −4.91 GPa, which is a bulk modulus of 258 GPa. Each 1% of volume changes a by 0.36%, b by 0.35% and c by 0.29%.", "The integral of the spin density's size, which is 1.00 μB per atom, changes by −3.06% when squeezed and by +2.96% when stretched, so d ln m/d ln V is 1.50."]}, "run_times": {"this_property": ["r²SCAN relaxation in a fixed cell, 6 runs (6 atoms, 1,080 k-points, spin-polarised): from 23 s (1 step) to 43 s (3 steps) on 16 vCPUs (Intel Xeon), summing to 3.2 min."]}}